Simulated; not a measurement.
{"formula": "Mo2MnB2", "space_group": "P4/mbm", "property": "altermagnetism and spin splitting", "method": {"name": "r²SCAN", "program": "dft", "known_error": "Its classing of a given order agreed with a second analysis for all 137 antiferromagnets in our tests, so it is as sure as the calculated order and structure."}, "notes": ["The remaining notes are on the crystal's structure and ground state.", "r²SCAN can give a metal moments that are too large, or that the real one lacks, and can choose the wrong order."], "caution": "The crystal's structure or ground state is in some doubt; see the notes after the results.", "values": {"is_altermagnet": false, "largest_spin_moment_within_a_sphere_μB": 2.75, "best_other_order_less_best_altermagnet_meV_per_magnetic_atom": -32}, "structure": {"cell": {"a": 5.81, "c": 3.158}, "sites": [["Mo", "4g", 0.1775, 0.6775, 0], ["Mn", "2b", 0, 0, 0.5], ["B", "4h", 0.3878, 0.8878, 0.5]], "relaxed_in": "r²SCAN", "starting_structure": "a calculated one from the Materials Project"}, "ground_state": {"method": "r²SCAN", "program": "dft", "energy_above_hull_meV_per_atom": 0, "magnetic_order": "antiferromagnetic"}, "notes_on_the_results": {"notes": ["In the calculated order, spins are parallel out to 3.16 Å, and opposed in half of the Mn–Mn pairs at 4.11 Å and in half at 5.18 Å. The real crystal's pattern can be another.", "It isn't an altermagnet, since a translation takes one spin's atoms to the other's, which makes the two spins' bands the same at every k-point. Of the orders that were searched, the best altermagnet lies 32 meV per Mn higher. That compares the best order of each sort on the structure and k-points of the search's rougher runs, and so leaves out what each gains by relaxing.", "The remaining notes are on the crystal's structure and ground state.", "Learned potentials relaxed some other structures of this formula and put them higher, and DFT didn't calculate them, so one may still be lower.", "In its magnetic order, a distortion strains the crystal by up to 0.2%, which is averaged out in the structure that is given."]}}